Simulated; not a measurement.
{"formula": "Ce2MgGe2", "space_group": "P4/mbm", "property": "a calculation that gave no result", "of": {"calculation": "small strains"}, "method": {"name": "small strains, for the crystal as relaxed in r²SCAN", "program": "The DFT code for the ground state"}, "notes": ["The remaining notes are on the crystal's structure and ground state.", "r²SCAN leaves the 4f electron of trivalent Ce at the Fermi level, which can make an insulator a metal. A partly filled 4f shell has several states in r²SCAN, and a calculation can end in one that is up to 0.1 eV per atom above the lowest.", "r²SCAN can give a metal moments that are too large, or that the real one lacks, and can choose the wrong order."], "caution": "The crystal's structure or ground state is in some doubt; see the notes after the results.", "structure": {"cell": {"a": 7.493, "c": 4.439}, "sites": [["Ce", "4g", 0.1783, 0.6783, 0], ["Mg", "2b", 0, 0, 0.5], ["Ge", "4h", 0.3801, 0.8801, 0.5]], "relaxed_in": "r²SCAN", "starting_structure": "a measured one from the Crystallography Open Database"}, "ground_state": {"method": "r²SCAN", "program": "dft", "energy_above_hull_meV_per_atom": 0, "magnetic_order": "antiferromagnetic", "kind_of_order_is_decided_in_this_method": false}, "notes_on_the_results": {"notes": ["A strained cell's electrons did not reach self-consistency.", "The remaining notes are on the crystal's structure and ground state.", "The magnetic order is undecided, since the states that were compared may fill their orbitals differently."]}, "run_times": {"this_calculation": ["r²SCAN relaxation in a fixed cell for the elastic constants, with its SCF unconverged, 7 runs (40 atoms, 100 k-points, spin-polarised): 31 to 86 min each on 16 vCPUs (AMD EPYC), summing to 5.8 h.", "r²SCAN relaxation in a fixed cell for the elastic constants (40 atoms, 100 k-points, spin-polarised, 4 steps): 56 min on 16 vCPUs (AMD EPYC).", "Together these used 108 vCPU-hours."]}}